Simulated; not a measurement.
{"series": "Capture at the (+3/+2) level of Zr_Al in α-Al₂O₃, alone and with a neighbouring defect", "what_changes": "the neighbour", "about": "These values are gathered from the members' own records, and the series may have further members that aren't given here. A pair of members is compared in the methods that have both. The methods disagree on it if two put it in opposite orders, each by more than any stated margin, and it's otherwise too close to tell if one is within that margin. Signs are counted likewise. A percentage is null where the mean size is within the margin. Agreement between methods doesn't show that they're right.", "quantities": [{"quantity": "the level above the valence band, in eV", "methods_and_checks": ["DFT, in supercells of 120 to 224 sites, with the screened hybrid HSE06, r²SCAN with 1/ε∞ of exact exchange (DD-r²SCAN), the middle-range hybrid HISS and plain r²SCAN. Each has its own band edges and its own curves, along the line between the two charges' minima. A small v is a vacancy. HSE06's levels passed their lab check, missing 55 measured ones, mostly in Si, Ge and GaN, by 0.13 eV on average (10% of the gap), while HISS's and r²SCAN's failed it. HSE06's differences within a host missed by 0.14 eV, nearly their own mean size, its only three in oxides were about 0.4 eV too shallow, and no gate oxide or silicon nitride was checked."], "members": [{"member": "N_O–Zr_Al", "note": "+3 is never the stable charge. Its own record has further notes. It's outside the gap in r²SCAN.", "HSE06": 0.47, "DD-r²SCAN": 1.54, "HISS": 1.05, "r²SCAN": -0.27}, {"member": "La_Al–Zr_Al", "note": "Its own record has further notes. It's outside the gap in r²SCAN.", "HSE06": 0.09, "DD-r²SCAN": 1.1, "HISS": 0.55, "r²SCAN": -0.47}], "agreement": {"margin": 0.03, "all methods": {"on_each_member's_sign": {"agree": 0, "disagree": 2}, "on_each_pair's_order": {"agree": 1, "disagree": 0}}, "DD-r²SCAN against HSE06": {"on_each_member's_sign": {"agree": 2, "disagree": 0}, "on_each_pair's_order": {"agree": 1, "disagree": 0}, "mean_difference": 1.04, "mean_absolute_difference_as_percent_of_the_mean_size": 371.4, "mean_absolute_difference_in_changes_between_members_as_percent_of_their_mean_size": 15.8}, "HISS against HSE06": {"on_each_member's_sign": {"agree": 2, "disagree": 0}, "on_each_pair's_order": {"agree": 1, "disagree": 0}, "mean_difference": 0.52, "mean_absolute_difference_as_percent_of_the_mean_size": 185.7, "mean_absolute_difference_in_changes_between_members_as_percent_of_their_mean_size": 31.6}, "r²SCAN against HSE06": {"on_each_member's_sign": {"agree": 0, "disagree": 2}, "on_each_pair's_order": {"agree": 1, "disagree": 0}, "mean_difference": -0.65, "mean_absolute_difference_as_percent_of_the_mean_size": 232.1, "mean_absolute_difference_in_changes_between_members_as_percent_of_their_mean_size": 47.4}}}, {"quantity": "the mean of the two charges' relaxation energies, in eV", "methods_and_checks": ["DFT, in supercells of 120 to 224 sites, with the screened hybrid HSE06, r²SCAN with 1/ε∞ of exact exchange (DD-r²SCAN), the middle-range hybrid HISS and plain r²SCAN. Each has its own band edges and its own curves, along the line between the two charges' minima. A small v is a vacancy. These missed their lab check: 20 in HSE06, mostly in GaN, were too large by 0.17 eV on average (53% of their mean), as an offset and not a factor, though changes within a host were good to 28%."], "members": [{"member": "N_O–Zr_Al", "note": "+3 is never the stable charge. Its own record has further notes. r²SCAN's rests on an extended curve.", "HSE06": 1.56, "DD-r²SCAN": 1.77, "HISS": 1.77, "r²SCAN": 1.38}, {"member": "La_Al–Zr_Al", "note": "Its own record has further notes. HSE06's and r²SCAN's rest on an extended curve.", "HSE06": 1.4, "DD-r²SCAN": 1.67, "HISS": 1.64, "r²SCAN": 0.58}], "agreement": {"margin": 0.03, "all methods": {"on_each_member's_sign": {"agree": 2, "disagree": 0}, "on_each_pair's_order": {"agree": 1, "disagree": 0}}, "DD-r²SCAN against HSE06": {"on_each_member's_sign": {"agree": 2, "disagree": 0}, "on_each_pair's_order": {"agree": 1, "disagree": 0}, "mean_difference": 0.24, "mean_absolute_difference_as_percent_of_the_mean_size": 16.2, "mean_absolute_difference_in_changes_between_members_as_percent_of_their_mean_size": 37.5}, "HISS against HSE06": {"on_each_member's_sign": {"agree": 2, "disagree": 0}, "on_each_pair's_order": {"agree": 1, "disagree": 0}, "mean_difference": 0.225, "mean_absolute_difference_as_percent_of_the_mean_size": 15.2, "mean_absolute_difference_in_changes_between_members_as_percent_of_their_mean_size": 18.8}, "r²SCAN against HSE06": {"on_each_member's_sign": {"agree": 2, "disagree": 0}, "on_each_pair's_order": {"agree": 1, "disagree": 0}, "mean_difference": -0.5, "mean_absolute_difference_as_percent_of_the_mean_size": 33.8, "mean_absolute_difference_in_changes_between_members_as_percent_of_their_mean_size": 400.0}}}, {"quantity": "the classical barrier to capturing a hole, in eV, where the level is in the gap and the curves give one under 2.5", "methods_and_checks": ["DFT, in supercells of 120 to 224 sites, with the screened hybrid HSE06, r²SCAN with 1/ε∞ of exact exchange (DD-r²SCAN), the middle-range hybrid HISS and plain r²SCAN. Each has its own band edges and its own curves, along the line between the two charges' minima. A small v is a vacancy. These missed their lab check: half of 16 in HSE06 were 0.12 to 2.3 eV where the measured activation energy is under 0.09, so a high one doesn't show that the real capture is slow."], "members": [{"member": "N_O–Zr_Al", "note": "+3 is never the stable charge. Its own record has further notes.", "DD-r²SCAN": 0.0, "HISS": 0.07}, {"member": "La_Al–Zr_Al", "note": "Its own record has further notes. HSE06's and DD-r²SCAN's rest on an extended curve.", "DD-r²SCAN": 0.05}]}]}